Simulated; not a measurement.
{"formula": "Ba2Pt6InGe", "space_group": "C2/m", "property": "electric field gradients and quadrupole couplings", "method": {"name": "r²SCAN", "program": "dft", "known_error": "These runs use's own PAW data, which differ from the ground state's."}, "notes": ["The gradients are for atoms at rest. Vzz is the tensor's principal value of largest size. A coupling is the size of eQVzz/h, for the isotope's tabulated quadrupole moment Q (Stone, IAEA, INDC(NDS)-0833, 2021). A site's number counts its element's sites in the structure's order.", "Spin–orbit coupling is left out, which can move the gradients at and beside Pt and In. In our tests it moved some heavy elements' by next to nothing, and Bi's in Bi₂Se₃ by over half."], "caution": "Some of these results are doubtful; see the notes after them.", "structure": {"cell": {"a": 12.449, "b": 5.632, "c": 8.606, "beta": 130.38}, "sites": [["Ba", "4i", 0.2521, 0, 0.8064], ["Pt", "4i", 0.251, 0, 0.3861], ["Pt", "8j", 0.0307, 0.2462, 0.2957], ["In", "2a", 0, 0, 0], ["Ge", "2d", 0, 0.5, 0.5]], "relaxed_in": "r²SCAN", "starting_structure": "a calculated one from the Alexandria database"}, "values": {"sites": {"Ba": {"Vzz_1e21_V_per_m2": 2.52, "asymmetry": 0.41, "isotope": "137Ba", "quadrupole_coupling_size_MHz": 14.4, "highest_NQR_line_MHz": 7.39}, "Pt1": {"Vzz_1e21_V_per_m2": -20.2, "asymmetry": 0.4, "Vzz_axis": "at 26° to its shortest bond (to Ge)"}, "Pt2": {"Vzz_1e21_V_per_m2": -22.0, "asymmetry": 0.29, "Vzz_axis": "at 33° to its shortest bond (to Ge)"}, "In": {"Vzz_1e21_V_per_m2": -21.7, "asymmetry": 0.16, "isotope": "115In", "quadrupole_coupling_size_MHz": 405, "highest_NQR_line_MHz": 67.4}, "Ge": {"Vzz_1e21_V_per_m2": -9.42, "asymmetry": 0.4, "isotope": "73Ge", "quadrupole_coupling_size_MHz": 44.7, "highest_NQR_line_MHz": 7.35}}}, "ground_state": {"method": "r²SCAN", "program": "dft", "energy_above_hull_meV_per_atom": 44, "magnetic_order": "none"}, "notes_on_the_results": {"notes": ["By Löwdin's projections in the DFT code, Pt1's d orbitals hold 9.09 electrons, and dxy + dx²−y² − (dxz + dyz)/2 − dz² is +0.20, with z along the axis of Vzz; Pt2's d orbitals hold 9.10 electrons, and dxy + dx²−y² − (dxz + dyz)/2 − dz² is +0.17, with z along the axis of Vzz. These counts move charge from anions to cations, so they compare only between sites with like neighbours, and to about 0.03 electron. A positive imbalance makes Vzz more positive, but uneven p orbitals, which aren't counted, often outweigh it.", "The gradient at Pt1 and Pt2 is what is left of large parts that cancel.", "At Ba, In and Ge, a coarser mesh of k-points may change the gradient by up to a quarter, or by 0.04 × 10²¹ V/m² where it is small.", "We haven't compared a gradient at Pt1 and Pt2 with measurement, so the known error doesn't cover it."]}, "run_times": {"this_property": ["r²SCAN single point with electric field gradients (10 atoms, 1,792 k-points): 85 s on 16 vCPUs (Intel Xeon).", "r²SCAN single point with electric field gradients on a coarser k-mesh as a check (10 atoms, 864 k-points): 2.1 min on 4 vCPUs (Intel Xeon).", "r²SCAN single point (10 atoms, 384 k-points): 33 s on 16 vCPUs (Intel Xeon).", "Together these used 40 vCPU-minutes."]}}